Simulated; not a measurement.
{"formula": "La2PdAuZn4", "space_group": "Amm2", "property": "plasma frequency and Fermi velocity", "method": {"name": "r²SCAN", "program": "The DFT code and BoltzTraP2 26.3.1", "known_error": "In our tests on 28 metals, its plasma frequencies missed the measured ones by 13% in the median and were mostly too high, most of all in the magnets Fe and FeSn, at 1.7 and 2.6 times the measured."}, "notes": ["BoltzTraP2 interpolated the bands from 1540 irreducible k-points. The sums over the Fermi surface are at 300 K, without spin–orbit coupling. The plasma frequency is Drude's, unscreened. All electrons are taken to have one mean free path λ, which isn't calculated. Correlations that make electrons heavier are left out."], "values": {"plasma_frequency_eV": 3.73, "rms_fermi_velocity_1e5_m_per_s": 4.62, "resistivity_times_mean_free_path_1e-16_ohm_m2": 17.4, "lowest_plasma_frequency_eV": 3.11, "highest_plasma_frequency_eV": 4.23, "resistivity_times_mean_free_path_along_best_axis_1e-16_ohm_m2": 14.5, "resistivity_times_mean_free_path_along_worst_axis_1e-16_ohm_m2": 22.7}, "structure": {"cell": {"a": 7.049, "b": 4.561, "c": 10.046}, "sites": [["La", "2a", 0, 0, 0], ["La", "2b", 0.5, 0, 0.1669], ["Pd", "2a", 0, 0, 0.2859], ["Au", "2b", 0.5, 0, 0.8728], ["Zn", "4c", 0.1832, 0, 0.7115], ["Zn", "4c", 0.3095, 0, 0.45]], "relaxed_in": "r²SCAN", "starting_structure": "a calculated one from the Open Quantum Materials Database"}, "ground_state": {"method": "r²SCAN", "program": "dft", "energy_above_hull_meV_per_atom": 25, "magnetic_order": "none"}, "notes_on_the_results": {"notes": ["The plasma frequency is 4.23 eV along b, 3.76 along a and 3.11 along c, with a root mean square of 3.73. On their own k-mesh, these sums have 0.50 states per eV and atom at the Fermi level.", "The resistivity times λ is 14.5 × 10⁻¹⁶ Ω m² along b, 16.8 along a and 22.7 along c, with a harmonic mean of 17.4."]}, "run_times": {"this_property": ["r²SCAN single point with band energies (8 atoms, 288 k-points, bands at 90 k-points): 36 s on 4 vCPUs (AMD EPYC).", "r²SCAN single point with band energies, 6 runs (8 atoms, 288 k-points): from 20 s (bands at 548 k-points) to 45 s (bands at 1,540 k-points) on 16 vCPUs (AMD EPYC), summing to 2.7 min.", "BoltzTraP2, band interpolation and Boltzmann transport, 4 runs (8 atoms, 5 bands): from 3 s (90 irreducible k-points) to 13 s (1,540 irreducible k-points) on 4 vCPUs (AMD EPYC), summing to 27 s.", "Together these used 47 vCPU-minutes."]}}